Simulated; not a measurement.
{"material": "amorphous Al₀.₇Hf₀.₃O₁.₂N₀.₃ on monolayer MoS₂", "family": "amorphous insulators on monolayer channels", "design": {"channel": "MoS2", "host": "Al", "guest": "Hf", "share": 0.3, "nitrogen": 0.2}, "what": "one periodic stack of amorphous Al₀.₇Hf₀.₃O₁.₂N₀.₃ and monolayer MoS₂, with two interfaces", "formula": "Al37Hf16Mo12H8N17O66S24", "method": "A stack is periodic, with one perfect trigonal prismatic sheet of 12 formula units between the two faces of a film of the insulator. The film was melted and quenched alone by the learned potential PET-MAD, with every mass set to 25 u, and four hydrogens on each face, which extra anions balance (two H₂O in an oxide). Restraints kept it within 21 Å, the anions apart, and each hydrogen on an anion near its face. That potential, with D3's dispersion, laid the sheet on the film and set the stack's height. Then r²SCAN+rVV10 relaxed its atoms for up to about eight steps at Γ, and r²SCAN at one other k-point lined up the sheet and the film's middle by the potentials at their atoms. The insulator's edges are medians over 6 cells of the glass alone, which PET-MAD quenched and r²SCAN relaxed. They are from PBE0 with 1/ε∞ of exact exchange, in one snapshot of PET-MAD's zero-point and 300 K vibrations. The sheet is cut from the 2H crystal, as r²SCAN+rVV10 relaxes that. Its edges are the free sheet's in HSE06, each moved as spin–orbit coupling moves r²SCAN's. The code is our DFT code, but for the crystal, the spin–orbit shifts and the glass's ε∞, which are VASP's.", "check_against_measurements": {"summary": "This method failed its check, against 20 barriers for holes by photoemission on MoS₂ and WS₂ of one or more layers. A change of insulator was 1.31 eV off (root mean square), where 0.5 was allowed and predicting no change gives 1.28. The values were 1.0 eV off, and the worst, one each of TiO₂ and ZnO, 2.5 eV. Three changes of channel on silica were 0.95 eV off, against 0.57. Six conduction edges by internal photoemission were from 0.4 eV too low to 1.4 eV too high. These figures are from before hydrogen was tethered to the anions in the melt. The channel's gap, which the barrier for electrons subtracts, is unchecked, as are the density, the permittivity and the bonds.", "properties": {}}, "caveats": ["The barriers rest on the dipoles of the film's faces, which the potential and the assumed amount of hydrogen set, and the standard errors leave that out. The potential feels no long-range field, and nothing keeps a film unpolarised. So a stack's barriers are for the film's middle, between faces whose own can differ by 2 eV. An insulator that is grown on a sheet may meet it quite differently, and its screening of the sheet's gap isn't included.", "A stack has a gap if r²SCAN gives it over 0.3 eV at its one k-point. The others are averaged in, and the mean is unsound if they are the majority.", "By our own rule, a cell is partly crystallised if its cations' strongest Bragg peak is over half a perfect crystal's. Glassy ones have 0.15 to 0.4 of it, and some lie between.", "The hybrid's gaps of these glasses can miss those of real films by about 2 eV either way. Silica's is 9.9 eV against a measured 8.9 (Afanas'ev and Stesmans, 2000).", "The quick quench leaves defects in some films, such as molecules of water, or silicon with under four anions."], "against_photoemission": "This very pair wasn't compared. In the check's Al₀.₇₁Hf₀.₂₉O₁.₆₅ on multilayer MoS₂, the barrier for holes is 0.25 eV below one group's measured value. Nitrogen moves the valence edge, and this design may miss by another amount.", "this_stack": {"electron_barrier_ev": 1.473, "hole_barrier_ev": 1.809, "r2scan_gap_at_one_k_point_ev": 1.781}, "mean_of_all_stacks": {"electron_barrier_ev": 2.07, "hole_barrier_ev": 1.207, "percent_with_a_gap": 100.0}, "partly_crystallised": false, "strongest_bragg_peak_of_the_cations": 0.275, "closest_pair_across_without_hydrogen": {"atoms": "S–O", "angstrom": 2.87}, "hydrogens_on_no_anion": 0, "oxygens_with_two_or_more_hydrogens": 0, "quench_ps": 13.8, "structure_from_learned_potential": {"lattice_angstrom": [[11.0, 0.0, 0.0], [-5.5, 9.526, 0.0], [0.0, 0.0, 26.067]], "sites_fractional": [["Mo", 0.1704, 0.6725, 0.0564], ["S", 0.8362, 0.3391, 0.9968], ["S", 0.8362, 0.3395, 0.116], ["Mo", 0.3392, 0.0058, 0.057], ["S", 0.0037, 0.6726, 0.9969], ["S", 0.0034, 0.6713, 0.1164], ["Mo", 0.1695, 0.1755, 0.0565], ["S", 0.838, 0.8394, 0.9977], ["S", 0.8358, 0.8391, 0.1168], ["Mo", 0.336, 0.5054, 0.0558], ["S", 0.0025, 0.1727, 0.9968], ["S", 0.0029, 0.174, 0.1164], ["Mo", 0.5025, 0.8386, 0.0561], ["S", 0.1693, 0.5059, 0.9964], ["S", 0.1703, 0.5059, 0.1159], ["Mo", 0.5023, 0.3389, 0.0564], ["S", 0.1715, 0.0075, 0.9996], ["S", 0.1697, 0.0072, 0.1147], ["Mo", 0.6699, 0.6721, 0.0566], ["S", 0.336, 0.3391, 0.9962], ["S", 0.3358, 0.3405, 0.1157], ["Mo", 0.8366, 0.0063, 0.0567], ["S", 0.5043, 0.6729, 0.9962], ["S", 0.5022, 0.6718, 0.1157], ["Mo", 0.6698, 0.1727, 0.0564], ["S", 0.3364, 0.8391, 0.9968], ["S", 0.337, 0.8384, 0.1163], ["Mo", 0.8367, 0.5056, 0.0564], ["S", 0.5034, 0.1721, 0.9967], ["S", 0.5045, 0.1741, 0.1163], ["Mo", 0.0022, 0.8374, 0.0572], ["S", 0.6702, 0.5059, 0.9967], ["S", 0.67, 0.5058, 0.116], ["Mo", 0.0028, 0.3394, 0.0563], ["S", 0.6698, 0.0057, 0.9967], ["S", 0.6687, 0.0057, 0.116], ["O", 0.7359, 0.2762, 0.502], ["Al", 0.4152, 0.8371, 0.3293], ["O", 0.7626, 0.266, 0.2646], ["O", 0.0365, 0.9648, 0.8047], ["Al", 0.1617, 0.2628, 0.5312], ["O", 0.6264, 0.0241, 0.704], ["Al", 0.3459, 0.7907, 0.5669], ["N", 0.3341, 0.078, 0.7566], ["O", 0.1858, 0.1875, 0.3619], ["Al", 0.9897, 0.6929, 0.5681], ["O", 0.4469, 0.2672, 0.4053], ["O", 0.8104, 0.532, 0.5616], ["O", 0.0582, 0.5251, 0.4748], ["O", 0.8987, 0.0764, 0.6399], ["Al", 0.3753, 0.2002, 0.5828], ["Al", 0.2953, 0.165, 0.7025], ["Al", 0.1435, 0.1058, 0.4233], ["N", 0.2603, 0.8066, 0.2953], ["Hf", 0.2193, 0.6284, 0.4269], ["Al", 0.9385, 0.8504, 0.8559], ["N", 0.4537, 0.0762, 0.8478], ["Al", 0.8094, 0.8524, 0.4078], ["Hf", 0.9862, 0.0264, 0.3209], ["Al", 0.7538, 0.3815, 0.3076], ["O", 0.3991, 0.3536, 0.6954], ["O", 0.4009, 0.6618, 0.465], ["O", 0.7469, 0.2227, 0.7748], ["O", 0.9664, 0.0079, 0.4015], ["Al", 0.6183, 0.4799, 0.5601], ["O", 0.858, 0.7315, 0.4292], ["Al", 0.4786, 0.8454, 0.7109], ["O", 0.2878, 0.2316, 0.8509], ["O", 0.0934, 0.475, 0.2711], ["Al", 0.5157, 0.136, 0.3728], ["Al", 0.0326, 0.6648, 0.7965], ["Al", 0.3525, 0.4149, 0.6385], ["Al", 0.4088, 0.5658, 0.5172], ["Al", 0.8167, 0.3605, 0.7211], ["O", 0.1009, 0.1735, 0.2624], ["N", 0.2783, 0.0646, 0.2287], ["N", 0.3572, 0.8701, 0.503], ["O", 0.087, 0.6897, 0.3969], ["O", 0.0559, 0.7914, 0.5106], ["O", 0.3826, 0.1158, 0.3276], ["Hf", 0.9155, 0.6853, 0.6932], ["Al", 0.7818, 0.3517, 0.5636], ["O", 0.1949, 0.8252, 0.8177], ["O", 0.9001, 0.5145, 0.6615], ["O", 0.6112, 0.3816, 0.814], ["O", 0.4658, 0.9619, 0.5923], ["Al", 0.1008, 0.5077, 0.5349], ["O", 0.3743, 0.8193, 0.3962], ["Hf", 0.518, 0.8784, 0.4512], ["O", 0.093, 0.757, 0.7312], ["O", 0.6209, 0.4255, 0.3115], ["O", 0.5012, 0.7382, 0.3207], ["O", 0.2225, 0.4482, 0.5305], ["O", 0.4427, 0.6907, 0.5705], ["O", 0.9616, 0.7879, 0.6212], ["Hf", 0.7332, 0.5812, 0.3697], ["O", 0.5511, 0.011, 0.3357], ["Al", 0.3668, 0.2668, 0.345], ["O", 0.3689, 0.9061, 0.6833], ["Al", 0.527, 0.4717, 0.2641], ["Al", 0.0004, 0.1943, 0.6901], ["O", 0.8945, 0.6832, 0.8277], ["Hf", 0.5356, 0.0994, 0.6541], ["O", 0.6337, 0.6494, 0.2551], ["O", 0.7898, 0.7873, 0.3431], ["O", 0.6272, 0.6335, 0.8067], ["O", 0.2186, 0.4514, 0.6497], ["N", 0.549, 0.5594, 0.392], ["O", 0.953, 0.3291, 0.6934], ["O", 0.4227, 0.74, 0.8684], ["Al", 0.8921, 0.9086, 0.6405], ["O", 0.6481, 0.9881, 0.5159], ["Al", 0.7342, 0.5475, 0.7957], ["Al", 0.5274, 0.4305, 0.442], ["Al", 0.4178, 0.5665, 0.3509], ["Al", 0.995, 0.0052, 0.7457], ["N", 0.1175, 0.1215, 0.6973], ["N", 0.6559, 0.8864, 0.7846], ["O", 0.0949, 0.9174, 0.8925], ["Al", 0.2754, 0.8887, 0.7422], ["Al", 0.5718, 0.7047, 0.6173], ["Al", 0.0297, 0.7758, 0.4389], ["O", 0.2016, 0.2138, 0.4752], ["N", 0.7167, 0.2655, 0.3672], ["Hf", 0.7582, 0.1369, 0.3146], ["N", 0.3678, 0.4138, 0.3064], ["O", 0.8906, 0.5544, 0.321], ["Hf", 0.7991, 0.0576, 0.5707], ["Al", 0.7399, 0.0634, 0.7588], ["Hf", 0.614, 0.7776, 0.8496], ["O", 0.7427, 0.8482, 0.5965], ["Hf", 0.5378, 0.0912, 0.5263], ["O", 0.7967, 0.8532, 0.8822], ["O", 0.4915, 0.3679, 0.2105], ["O", 0.782, 0.97, 0.2876], ["O", 0.3663, 0.7961, 0.7647], ["N", 0.5307, 0.7299, 0.6826], ["O", 0.08, 0.9242, 0.3069], ["O", 0.9126, 0.1092, 0.749], ["Al", 0.671, 0.7856, 0.2947], ["O", 0.9612, 0.3877, 0.5767], ["O", 0.132, 0.5851, 0.8224], ["O", 0.6825, 0.8886, 0.4228], ["O", 0.7078, 0.1773, 0.5955], ["O", 0.3377, 0.0881, 0.532], ["N", 0.556, 0.522, 0.6216], ["Hf", 0.1503, 0.357, 0.3068], ["Al", 0.7117, 0.2961, 0.4358], ["N", 0.8657, 0.8457, 0.7075], ["O", 0.2777, 0.2843, 0.5868], ["Hf", 0.6649, 0.742, 0.7364], ["N", 0.6311, 0.292, 0.6969], ["Hf", 0.0664, 0.4915, 0.64], ["Al", 0.2347, 0.9345, 0.4974], ["O", 0.5654, 0.2917, 0.5716], ["O", 0.7028, 0.4518, 0.4341], ["O", 0.7032, 0.5704, 0.7227], ["Al", 0.3062, 0.7503, 0.8282], ["O", 0.3662, 0.1311, 0.6441], ["O", 0.1696, 0.9584, 0.4381], ["N", 0.5138, 0.4838, 0.508], ["O", 0.9602, 0.2107, 0.3348], ["N", 0.2237, 0.5312, 0.3626], ["Hf", 0.1013, 0.6212, 0.3178], ["O", 0.5472, 0.0998, 0.442], ["O", 0.8817, 0.5194, 0.7621], ["Hf", 0.2528, 0.0435, 0.8353], ["Al", 0.5822, 0.4265, 0.6816], ["O", 0.9805, 0.1538, 0.5405], ["Al", 0.2514, 0.9682, 0.2893], ["Hf", 0.5516, 0.2016, 0.7855], ["N", 0.1491, 0.6586, 0.5834], ["H", 0.2049, 0.0055, 0.2023], ["H", 0.41, 0.2753, 0.2139], ["H", 0.3714, 0.0929, 0.2114], ["H", 0.1724, 0.1565, 0.246], ["H", 0.4975, 0.0867, 0.8831], ["H", 0.1041, 0.9374, 0.9291], ["H", 0.1088, 0.4887, 0.8241], ["H", 0.3755, 0.3148, 0.858]]}, "structure_after_r2scan": {"lattice_angstrom": [[11.0, 0.0, 0.0], [-5.5, 9.526, 0.0], [0.0, 0.0, 26.067]], "sites_fractional": [["Mo", 0.1319, 0.7052, 0.058], ["S", 0.7991, 0.3725, 0.9981], ["S", 0.7977, 0.3714, 0.1182], ["Mo", 0.2992, 0.0381, 0.0576], ["S", 0.964, 0.7047, 0.9985], ["S", 0.965, 0.7043, 0.1184], ["Mo", 0.1318, 0.2074, 0.0585], ["S", 0.7984, 0.8721, 0.9994], ["S", 0.7984, 0.8717, 0.1191], ["Mo", 0.2989, 0.5388, 0.0583], ["S", 0.9648, 0.2055, 0.9986], ["S", 0.9655, 0.2066, 0.1188], ["Mo", 0.4656, 0.8718, 0.0579], ["S", 0.1321, 0.5386, 0.9982], ["S", 0.1321, 0.539, 0.1182], ["Mo", 0.4651, 0.3717, 0.058], ["S", 0.1307, 0.0397, 0.9998], ["S", 0.1318, 0.0392, 0.1175], ["Mo", 0.6322, 0.7052, 0.0588], ["S", 0.2985, 0.3726, 0.9983], ["S", 0.2995, 0.3726, 0.1185], ["Mo", 0.7991, 0.0388, 0.0589], ["S", 0.4665, 0.7051, 0.9985], ["S", 0.4653, 0.7057, 0.1185], ["Mo", 0.6322, 0.2052, 0.0576], ["S", 0.2988, 0.8711, 0.9977], ["S", 0.299, 0.8716, 0.1177], ["Mo", 0.7979, 0.5381, 0.0583], ["S", 0.4655, 0.2053, 0.9975], ["S", 0.4655, 0.2043, 0.1169], ["Mo", 0.9639, 0.8709, 0.0588], ["S", 0.6319, 0.5391, 0.9983], ["S", 0.6311, 0.5375, 0.1183], ["Mo", 0.9651, 0.3723, 0.0583], ["S", 0.6331, 0.0381, 0.9981], ["S", 0.6315, 0.0388, 0.1181], ["O", 0.7446, 0.2677, 0.5005], ["Al", 0.4241, 0.8263, 0.3289], ["O", 0.7707, 0.2558, 0.2637], ["O", 0.0497, 0.9625, 0.8035], ["Al", 0.1708, 0.2515, 0.5299], ["O", 0.6474, 0.0247, 0.7019], ["Al", 0.3577, 0.7821, 0.5671], ["N", 0.3385, 0.0725, 0.7568], ["O", 0.1952, 0.1775, 0.3603], ["Al", 0.0018, 0.6864, 0.5691], ["O", 0.4564, 0.2555, 0.4048], ["O", 0.8207, 0.5254, 0.5618], ["O", 0.0685, 0.5098, 0.4746], ["O", 0.9106, 0.0849, 0.64], ["Al", 0.3892, 0.1924, 0.5806], ["Al", 0.2976, 0.1448, 0.6982], ["Al", 0.1545, 0.0983, 0.422], ["N", 0.2687, 0.7954, 0.2949], ["Hf", 0.227, 0.6163, 0.4262], ["Al", 0.9503, 0.8477, 0.8545], ["N", 0.4636, 0.0658, 0.8454], ["Al", 0.8208, 0.8441, 0.4083], ["Hf", 0.994, 0.0154, 0.3201], ["Al", 0.7614, 0.3709, 0.3071], ["O", 0.3978, 0.3358, 0.6943], ["O", 0.4065, 0.6495, 0.4658], ["O", 0.7571, 0.2174, 0.7751], ["O", 0.977, 0.9994, 0.4013], ["Al", 0.6284, 0.4734, 0.5603], ["O", 0.8669, 0.7216, 0.4296], ["Al", 0.4977, 0.8476, 0.7142], ["O", 0.2932, 0.2163, 0.8607], ["O", 0.1022, 0.4662, 0.2708], ["Al", 0.5239, 0.1247, 0.372], ["Al", 0.0412, 0.6596, 0.7958], ["Al", 0.3498, 0.3952, 0.6374], ["Al", 0.4183, 0.5555, 0.5178], ["Al", 0.8235, 0.3548, 0.7224], ["O", 0.1061, 0.1624, 0.2609], ["N", 0.2913, 0.051, 0.2261], ["N", 0.3685, 0.8607, 0.5032], ["O", 0.0961, 0.6803, 0.3972], ["O", 0.0682, 0.7809, 0.5106], ["O", 0.3906, 0.1047, 0.3268], ["Hf", 0.925, 0.6812, 0.6925], ["Al", 0.7884, 0.3427, 0.5622], ["O", 0.2025, 0.8184, 0.8191], ["O", 0.9113, 0.5117, 0.6594], ["O", 0.6214, 0.3759, 0.8124], ["O", 0.4762, 0.9525, 0.5925], ["Al", 0.111, 0.4972, 0.5351], ["O", 0.3828, 0.8074, 0.3958], ["Hf", 0.5267, 0.8662, 0.4505], ["O", 0.1027, 0.7519, 0.7312], ["O", 0.6265, 0.4119, 0.311], ["O", 0.5094, 0.7271, 0.32], ["O", 0.2329, 0.4376, 0.5346], ["O", 0.4553, 0.6823, 0.571], ["O", 0.9807, 0.7857, 0.622], ["Hf", 0.7421, 0.5728, 0.3685], ["O", 0.5599, 0.0, 0.335], ["Al", 0.3773, 0.2577, 0.3442], ["O", 0.3883, 0.9089, 0.686], ["Al", 0.5356, 0.4613, 0.2637], ["Al", 0.0319, 0.208, 0.6855], ["O", 0.9036, 0.68, 0.8264], ["Hf", 0.5515, 0.0941, 0.6525], ["O", 0.6465, 0.6391, 0.2563], ["O", 0.8001, 0.7798, 0.3433], ["O", 0.6377, 0.6322, 0.806], ["O", 0.1874, 0.3856, 0.6553], ["N", 0.5572, 0.5492, 0.3909], ["O", 0.9552, 0.3247, 0.6948], ["O", 0.4355, 0.7358, 0.867], ["Al", 0.9361, 0.9319, 0.6445], ["O", 0.6572, 0.9757, 0.516], ["Al", 0.7429, 0.5435, 0.7948], ["Al", 0.5357, 0.4208, 0.4412], ["Al", 0.4255, 0.555, 0.3499], ["Al", 0.005, 0.999, 0.7443], ["N", 0.1137, 0.0855, 0.687], ["N", 0.6697, 0.8872, 0.7808], ["O", 0.1032, 0.9129, 0.8936], ["Al", 0.2855, 0.8832, 0.7427], ["Al", 0.5867, 0.7011, 0.618], ["Al", 0.0388, 0.7669, 0.439], ["O", 0.2134, 0.2141, 0.472], ["N", 0.7259, 0.2546, 0.3662], ["Hf", 0.7666, 0.1265, 0.3136], ["N", 0.375, 0.4029, 0.3052], ["O", 0.8971, 0.5438, 0.321], ["Hf", 0.8099, 0.0448, 0.571], ["Al", 0.7655, 0.0679, 0.7553], ["Hf", 0.6275, 0.7801, 0.8469], ["O", 0.762, 0.8468, 0.6003], ["Hf", 0.55, 0.0805, 0.5251], ["O", 0.8088, 0.8525, 0.8799], ["O", 0.4965, 0.3602, 0.2092], ["O", 0.7897, 0.9593, 0.2863], ["O", 0.3741, 0.7893, 0.7654], ["N", 0.5351, 0.7226, 0.6828], ["O", 0.089, 0.9149, 0.3052], ["O", 0.9427, 0.1196, 0.7472], ["Al", 0.6799, 0.7763, 0.2949], ["O", 0.9673, 0.3782, 0.5762], ["O", 0.1396, 0.578, 0.8207], ["O", 0.6921, 0.8778, 0.4226], ["O", 0.7171, 0.1678, 0.5936], ["O", 0.3508, 0.081, 0.5299], ["N", 0.558, 0.5108, 0.622], ["Hf", 0.1577, 0.3465, 0.3062], ["Al", 0.7204, 0.2875, 0.4345], ["N", 0.8739, 0.8389, 0.7078], ["O", 0.2838, 0.2675, 0.5856], ["Hf", 0.6738, 0.7354, 0.7346], ["N", 0.6383, 0.2862, 0.6976], ["Hf", 0.0672, 0.4778, 0.6398], ["Al", 0.2468, 0.9254, 0.4966], ["O", 0.5792, 0.286, 0.5715], ["O", 0.7122, 0.4437, 0.4326], ["O", 0.7088, 0.5628, 0.7219], ["Al", 0.3136, 0.7427, 0.8286], ["O", 0.3798, 0.1224, 0.6418], ["O", 0.1781, 0.9499, 0.4383], ["N", 0.5235, 0.474, 0.5077], ["O", 0.9676, 0.199, 0.3343], ["N", 0.2318, 0.5198, 0.362], ["Hf", 0.1095, 0.6116, 0.3176], ["O", 0.5564, 0.0879, 0.441], ["O", 0.8898, 0.5157, 0.7611], ["Hf", 0.2627, 0.0369, 0.8362], ["Al", 0.584, 0.4173, 0.6818], ["O", 0.9915, 0.1357, 0.5399], ["Al", 0.2602, 0.9578, 0.2881], ["Hf", 0.5607, 0.1963, 0.7838], ["N", 0.161, 0.6474, 0.5841], ["H", 0.2223, 0.993, 0.1982], ["H", 0.4157, 0.2671, 0.2125], ["H", 0.3878, 0.0802, 0.2114], ["H", 0.1772, 0.1469, 0.244], ["H", 0.5124, 0.089, 0.8803], ["H", 0.1055, 0.9561, 0.9266], ["H", 0.113, 0.4807, 0.8228], ["H", 0.3658, 0.305, 0.8731]]}, "definitions": "The barrier for holes is the channel's valence edge less the insulator's, and that for electrons is the insulator's conduction edge less the channel's. By our own rule, the glass's valence edge passes over one filled level for every 20 anions, which in oxides usually puts it 0.2 to 0.7 eV under the highest, and with nitrogen can put it further. Its conduction edge passes over up to as many empty levels that are spread over fewer than ten atoms.", "run_times": ["r²SCAN and HSE06 on the channel in our DFT code, 2 runs (3 to 12 atoms): 8 to 30 s each on 16 vCPUs (AMD EPYC, Intel Xeon).", "melt, quench and vibrations of the glass with PET-MAD, 6 runs (115 atoms): 2,195 to 2,621 s each on 4 vCPUs (AMD EPYC).", "r²SCAN relaxation of the glass in our DFT code, 6 runs (115 atoms): 187 to 512 s each on 16 vCPUs (AMD EPYC, Intel Xeon).", "levels of the glass in our DFT code, once with HSE06 and twice with dielectric-dependent PBE0, 6 runs (115 atoms): 289 to 539 s each on 16 vCPUs (AMD EPYC).", "melt and quench of the film with PET-MAD, 16 runs (144 atoms): 1,880 to 2,794 s each on 4 vCPUs (AMD EPYC).", "relaxation of the sheet on the film with PET-MAD and D3, 16 runs (180 atoms): 492 to 664 s each on 4 vCPUs (AMD EPYC).", "r²SCAN+rVV10 relaxation of the stack in our DFT code, 16 runs (180 atoms): 69 to 248 s each on 16 vCPUs (AMD EPYC, Intel Xeon)."]}